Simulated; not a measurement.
{"series": "Sr at charge +2 in amorphous films", "what_changes": "the film", "about": "These values are gathered from the members' own records, and the series may have further members that aren't given here. A pair of members is compared in the methods that have both. The methods disagree on it if two put it in opposite orders, each by more than any stated margin, and it's otherwise too close to tell if one is within that margin. Signs are counted likewise. A percentage is null where the mean size is within the margin. Agreement between methods doesn't show that they're right.", "quantities": [{"quantity": "the barrier to moving 10 Å from the lowest site, in eV", "methods_and_checks": ["Plane-wave PAW DFT, at Γ, as means over one to four periodic amorphous cells. The cells were quenched by a learned potential, or built by bond switching with an assumed chemistry and annealed by one, and then relaxed by DFT. r²SCAN found the structures. The other methods are single points at its lowest sites and its one or two highest tops, and may themselves prefer others. DD-PBE0 is PBE0 with 1/ε∞ of exact exchange. The guest is one added atom, and a charge is the whole cell's. The barriers missed their check, as singly charged ions' barriers in SiO₂ and As₂Se₃ were about a quarter too low, and most other films and charges are unchecked. Cells scatter by about 20%, and barriers over 2.8 eV are usually too high, as lower chains are missed."], "members": [{"member": "amorphous AlN", "note": "Some have doubts on their state or path.", "r²SCAN": 4.39, "r²SCAN+rVV10": 4.45, "PBEsol": 4.3}, {"member": "amorphous Al₂O₃", "note": "Some have doubts on their state or path.", "r²SCAN": 4.72, "r²SCAN+rVV10": 4.72, "PBEsol": 4.46, "HSE06": 4.69, "DD-PBE0": 4.74}, {"member": "amorphous Al₂SiO₅", "r²SCAN": 3.77, "DD-PBE0": 3.61}, {"member": "amorphous CaMgSi₂O₆", "note": "Some have doubts on their state or path.", "r²SCAN": 2.91, "r²SCAN+rVV10": 2.91, "PBEsol": 2.65, "HSE06": 2.86, "DD-PBE0": 2.88}, {"member": "amorphous Ga₂O₃", "note": "Some have doubts on their state or path.", "PBEsol": 2.87, "HSE06": 3.21, "DD-PBE0": 3.2}, {"member": "amorphous GeO₂", "note": "r²SCAN's cells give 0.58 and 0.85.", "r²SCAN": 0.71, "r²SCAN+rVV10": 0.73, "PBEsol": 0.72, "HSE06": 0.7, "DD-PBE0": 0.71}, {"member": "amorphous HfAl₂O₅", "note": "Some have doubts on their state or path.", "PBEsol": 3.7}, {"member": "amorphous HfO₂", "note": "Some have doubts on their state or path.", "r²SCAN": 5.51, "r²SCAN+rVV10": 5.49, "PBEsol": 5.1, "HSE06": 5.56, "DD-PBE0": 5.55}, {"member": "amorphous HfSiO₄", "note": "Some have doubts on their state or path.", "r²SCAN+rVV10": 3.21, "PBEsol": 2.9, "HSE06": 3.21, "DD-PBE0": 3.23}, {"member": "amorphous Hf₂Si₂O₅N₂", "note": "Some have doubts on their state or path.", "HSE06": 3.65, "DD-PBE0": 3.66}, {"member": "amorphous InGaZnO₄", "r²SCAN": 3.63, "PBEsol": 3.39, "HSE06": 3.7, "DD-PBE0": 3.7}, {"member": "amorphous In₂O₃", "r²SCAN": 2.93, "r²SCAN+rVV10": 2.92, "PBEsol": 2.62, "HSE06": 2.93, "DD-PBE0": 2.93}, {"member": "amorphous LaAlO₃", "note": "Some have doubts on their state or path.", "PBEsol": 3.46, "HSE06": 3.75, "DD-PBE0": 3.78}, {"member": "amorphous La₂Hf₂O₇", "note": "Some have doubts on their state or path.", "r²SCAN": 3.59, "r²SCAN+rVV10": 3.59, "PBEsol": 3.24, "HSE06": 3.64, "DD-PBE0": 3.65}, {"member": "amorphous La₂Si₂O₇", "note": "Some have doubts on their state or path.", "r²SCAN": 3.12, "HSE06": 3.01, "DD-PBE0": 3.01}, {"member": "amorphous MgAl₂O₄", "note": "Some have doubts on their state or path.", "r²SCAN": 4.46, "r²SCAN+rVV10": 4.48, "PBEsol": 4.22, "HSE06": 4.37, "DD-PBE0": 4.39}, {"member": "amorphous MgSiO₃", "note": "Some have doubts on their state or path.", "r²SCAN": 3.56, "r²SCAN+rVV10": 3.56, "PBEsol": 3.44, "HSE06": 3.53, "DD-PBE0": 3.57}, {"member": "amorphous Na₂Si₂O₅", "PBEsol": 2.52, "HSE06": 2.65, "DD-PBE0": 2.77}, {"member": "amorphous Nb₂O₅", "note": "Some have doubts on their state or path.", "r²SCAN": 2.86, "r²SCAN+rVV10": 2.86, "PBEsol": 2.53, "DD-PBE0": 2.81}, {"member": "amorphous Sc₂O₃", "note": "Some have doubts on their state or path.", "r²SCAN": 4.27, "HSE06": 4.33, "DD-PBE0": 4.32}, {"member": "amorphous SiO₂", "r²SCAN": 1.17, "r²SCAN+rVV10": 1.2, "PBEsol": 1.1, "HSE06": 1.09, "DD-PBE0": 1.09}, {"member": "amorphous SiO₂ of low density", "r²SCAN+rVV10": 1.07, "DD-PBE0": 1.05}, {"member": "amorphous SiO₂ of ordinary density, built by bond switching", "r²SCAN+rVV10": 0.97, "PBEsol": 0.86, "HSE06": 0.88, "DD-PBE0": 0.9}, {"member": "amorphous SiO₂ with one OH group to six Si", "r²SCAN": 1.44, "r²SCAN+rVV10": 1.45, "PBEsol": 1.4, "DD-PBE0": 1.53}, {"member": "amorphous SiOₓ with x = 1.5", "PBEsol": 1.25, "HSE06": 1.41}, {"member": "amorphous SiOₓ with x = 1.75", "r²SCAN": 1.37, "PBEsol": 1.28, "DD-PBE0": 1.33}, {"member": "amorphous SnO₂", "note": "Some have doubts on their state or path.", "r²SCAN": 5.12, "r²SCAN+rVV10": 5.09, "PBEsol": 4.53, "HSE06": 5.27}, {"member": "amorphous SrTiO₃", "r²SCAN+rVV10": 2.74, "PBEsol": 2.39, "HSE06": 2.63}, {"member": "amorphous Ta₂O₅", "note": "Some have doubts on their state or path.", "r²SCAN+rVV10": 3.02, "PBEsol": 2.63, "HSE06": 3.03, "DD-PBE0": 3.03}, {"member": "amorphous Ta₃N₅", "note": "Some have doubts on their state or path.", "r²SCAN": 6.57, "r²SCAN+rVV10": 6.57, "PBEsol": 5.96, "HSE06": 6.62, "DD-PBE0": 6.39}, {"member": "amorphous TeO₂", "note": "Some have doubts on their state or path.", "r²SCAN": 2.45, "r²SCAN+rVV10": 2.44, "PBEsol": 2.34, "HSE06": 2.47}, {"member": "amorphous TiO₂", "note": "Some have doubts on their state or path.", "r²SCAN": 3.57, "HSE06": 3.59, "DD-PBE0": 3.54}, {"member": "amorphous TiSi₂O₆", "r²SCAN": 1.53, "r²SCAN+rVV10": 1.52, "HSE06": 1.61}, {"member": "amorphous WO₃", "note": "Some have doubts on their state or path.", "r²SCAN": 1.53, "PBEsol": 1.54, "HSE06": 1.44, "DD-PBE0": 1.48}, {"member": "amorphous Y₂O₃", "note": "r²SCAN's cells give 4.00. Cell 1 partly crystallised and is left out, though other metals' means in this film may include it.", "PBEsol": 3.63, "HSE06": 4.02, "DD-PBE0": 4.04}, {"member": "amorphous Y₂Si₂O₇", "note": "r²SCAN's cells give 4.10 and 3.80.", "r²SCAN": 3.95, "HSE06": 3.95, "DD-PBE0": 3.98}, {"member": "amorphous ZnSnO₃", "note": "Some have doubts on their state or path.", "r²SCAN+rVV10": 3.33, "PBEsol": 3.09, "DD-PBE0": 3.33}, {"member": "amorphous Zn₂SiO₄", "note": "Some have doubts on their state or path.", "r²SCAN": 3.67, "r²SCAN+rVV10": 3.68, "PBEsol": 3.35, "HSE06": 3.7, "DD-PBE0": 3.74}, {"member": "amorphous ZrO₂", "note": "Some have doubts on their state or path.", "r²SCAN": 4.93, "r²SCAN+rVV10": 4.96, "PBEsol": 4.4, "HSE06": 4.73, "DD-PBE0": 4.75}, {"member": "amorphous ZrSiO₄", "note": "Some have doubts on their state or path.", "r²SCAN": 3.14, "PBEsol": 2.71}, {"member": "amorphous Zr₂Al₂O₇", "r²SCAN": 6.02, "r²SCAN+rVV10": 6.06, "PBEsol": 5.78, "HSE06": 5.72, "DD-PBE0": 5.72}, {"member": "amorphous silicon oxycarbide with 9% C and no H", "r²SCAN": 1.28, "PBEsol": 1.26, "DD-PBE0": 1.27}, {"member": "amorphous sp²-bonded BN", "note": "Some have doubts on their state or path.", "r²SCAN": 2.96, "HSE06": 2.86, "DD-PBE0": 2.87}, {"member": "borophosphosilicate glass with three B and two P to 14 Si", "r²SCAN": 2.37, "r²SCAN+rVV10": 2.34, "PBEsol": 2.2, "HSE06": 2.45, "DD-PBE0": 2.54}, {"member": "borosilicate glass with four B to 15 Si", "r²SCAN": 1.25, "PBEsol": 1.15, "HSE06": 1.23, "DD-PBE0": 1.2}, {"member": "densified amorphous SiO₂", "r²SCAN": 2.15, "r²SCAN+rVV10": 2.15, "PBEsol": 1.93, "HSE06": 2.12}, {"member": "fluorosilicate glass (SiOF) with 7% F", "PBEsol": 0.87, "HSE06": 0.89, "DD-PBE0": 0.92}, {"member": "hydrogenated amorphous silicon, with 10% H", "note": "Some have doubts on their state or path.", "PBEsol": 2.57, "HSE06": 3.19, "DD-PBE0": 2.96}, {"member": "organosilicate glass (SiCOH) with CH₂ as a quarter of its bridges", "PBEsol": 1.47, "HSE06": 1.48, "DD-PBE0": 1.53}, {"member": "organosilicate glass (SiCOH) with one methyl group to each Si", "note": "Some have doubts on their state or path.", "r²SCAN": 1.57, "r²SCAN+rVV10": 1.58, "PBEsol": 1.62, "HSE06": 1.61}, {"member": "organosilicate glass (SiCOH) with one methyl group to three Si", "r²SCAN": 1.23, "r²SCAN+rVV10": 1.25, "PBEsol": 1.12, "HSE06": 1.17}, {"member": "organosilicate glass (SiCOH) with two methyl groups to three Si", "r²SCAN": 1.67, "PBEsol": 1.57, "HSE06": 1.58, "DD-PBE0": 1.55}, {"member": "phosphosilicate glass with one P to eight Si", "r²SCAN": 1.95, "r²SCAN+rVV10": 1.97, "PBEsol": 1.83, "HSE06": 1.92, "DD-PBE0": 1.99}, {"member": "porous organosilicate glass (SiCOH) with two methyl groups to three Si", "PBEsol": 1.4, "HSE06": 1.28, "DD-PBE0": 1.36}]}]}